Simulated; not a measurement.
{"formula": "As2Se3", "space_group": "P2_1/c", "property": "point defect", "of": {"defect": "Yb on As's site", "site": ["As", "4e", 0.374, 0.1972, 0.7646]}, "method": {"name": "r²SCAN+rVV10 supercell at one k-point, searched from several starting structures in PBEsol, corrected for its size, and set against HSE06's band edges", "program": "VASP 6.6.1, with our DFT code for the band edges and the permittivity, and pydefect 0.10.1 for the correction", "known_error": "Levels of a 4f shell weren't checked against measurement, but in r²SCAN Eu's lay 1.1 and 2.9 eV nearer the valence band, in two crystals, than an empirical model of spectra puts them; formation energies were 0.5 eV off for Schottky and Frenkel pairs, nearly all in halides, and a like calculation of neutral oxygen vacancies was 0.8 eV off."}, "notes": ["Only the nearest neighbours are listed, so longer bonds may be left out. An element's sites are numbered in the order in which the structure lists them.", "The remaining notes are on the crystal's structure and ground state.", "The gap in r²SCAN+rVV10 is typically 20 to 30% too narrow, by our tests."], "caution": "Some of these results are doubtful; see the notes after them.", "structure": {"cell": {"a": 4.327, "b": 10.001, "c": 12.799, "beta": 109.23}, "sites": [["As", "4e", 0.1074, 0.1756, 0.4892], ["As", "4e", 0.374, 0.1972, 0.7646], ["Se", "4e", 0.1291, 0.6195, 0.5972], ["Se", "4e", 0.3164, 0.0914, 0.3468], ["Se", "4e", 0.4409, 0.7022, 0.3782]], "relaxed_in": "r²SCAN+rVV10", "starting_structure": "a measured one from the Crystallography Open Database"}, "values": {"stable_charges": null, "transition_levels": null, "formation_energy_with_fermi_level_at_valence_band_top_eV": null, "formation_energy_with_fermi_level_in_mid_gap_eV": null}, "ground_state": {"method": "r²SCAN+rVV10", "program": "our DFT code", "energy_above_hull_meV_per_atom": 0, "magnetic_order": "none"}, "notes_on_the_results": {"notes": ["Charges from +3 to −1 were calculated, in a supercell of 60 atoms whose images lie 10.0 Å apart. There, at one mean-value k-point, away from Γ, VASP relaxed 40 defect structures with PBEsol, and then, with r²SCAN+rVV10, the best at each charge that the defect held. A relaxation stops, often at its first step in the second functional, once it is predicted to gain under 4 meV more in the first or 8 meV in the second, and that gain is counted. One that runs out of steps may have up to 50 meV left. The size correction (after Kumagai and Oba) uses a static permittivity of 7.4 to 14.9 by axis. Each of two sites of As had its own search through the charges. The numbers here are for the site As2, on which the defect costs least in PBEsol at a charge of −1.", "The band edges are HSE06's, by our DFT code, 2.0 eV apart. Aligned by the mean electrostatic potential, HSE06's valence-band top lies 0.24 eV below r²SCAN+rVV10's, and its conduction-band bottom 0.27 eV above r²SCAN+rVV10's, whose gap is 1.49 eV with the supercell's settings. Unless it is said below, a deep level stays put while those edges move, so its depth changes by that edge's shift.", "The defect's levels aren't settled, since at a charge of +3 and −1 a run didn't finish or didn't settle.", "The study goes on without counting those runs of the defect, so none of the numbers below is settled. That leaves no calculated state at a charge of +3, though one there may be stable. It may lie far lower, so any formation energy below may be far too high, and any charge beyond those that were calculated is a guess. As the Fermi level rises through the gap, the defect's charge goes from +2 to +1, then 0, then −1. (+2/+1) lies 0.10 eV above the valence-band top and 1.90 eV below the conduction-band bottom. (+1/0) lies 0.57 eV above the valence-band top and 1.43 eV below the conduction-band bottom. (0/−1) lies 1.16 eV above the valence-band top and 0.84 eV below the conduction-band bottom.", "At a charge of −1, it has 6 Se at 2.83 to 3.22 Å and 1 As at 3.26 Å, where As had 3 Se at 2.41 to 2.44 Å and 1 As at 3.34 Å, and lies 0.7 Å off the site. At a charge of 0, with one unpaired electron and 63% of the atoms' spin on one Yb, it has 6 Se at 2.81 to 3.23 Å and 1 As at 3.32 Å, where As had 3 Se at 2.41 to 2.44 Å and 1 As at 3.34 Å, and lies 0.8 Å off the site. At a charge of +1, it has 8 Se at 2.89 to 3.43 Å and 1 As at 3.17 Å, where As had 3 Se at 2.41 to 2.44 Å and 1 As at 3.34 Å, and lies 1.2 Å off the site, and one Se atom has moved 0.8 Å off its site. At a charge of +2, with one unpaired electron and 64% of the atoms' spin on one Yb, it has 8 Se at 2.87 to 3.39 Å and 1 As at 3.31 Å, where As had 3 Se at 2.41 to 2.44 Å and 1 As at 3.34 Å, and lies 1.3 Å off the site, and one Se atom has moved 0.8 Å off its site.", "Formation energy, not settled: 1.28 eV with the Fermi level in mid-gap (0.61 eV at the valence-band top and 0.44 eV at the conduction-band bottom), under the conditions of growth that favour the defect most, with chemical potentials, counted from the elements at 0 K, of −4.85 eV for Yb and −0.34 eV for As, in equilibrium with elemental Se and solid Yb₃Se₄ (structure by analogy).", "At a charge of −1 the defect can capture a hole from the valence-band top, which frees 1.16 eV. Its luminescence isn't settled, since its levels aren't, so these numbers are only for information. The atoms then move, by 2.7 amu^½ Å in mass-weighted distance, and give 0.09 eV to phonons, so the emission peaks at 1.07 eV. Of that relaxation, 0.03 eV is the correction for the cell's size, mostly for the ions' polarisation beyond it. The motion and its forces are only those within the cell. They relax too little within the cell for the phonons' energy to be told from noise, but by a classical estimate the band is 0.16 eV wide at half its height at 300 K. As it came, that energy is 21 meV, for a Huang–Rhys factor of 4.1, which is only for information. The two states' parabolas cross 3.3 eV up, which is the classical barrier to capture without light. Any error in HSE06's gap passes into these energies.", "At a charge of +3 and −1 at least one starting structure didn't settle, or rearranged the whole cell, and is left out. Where Yb has a partly filled d or f shell, its levels are less sure, since r²SCAN misplaces such a shell. Spin–orbit coupling is left out, though it is strong in the f shell of Yb. That near the valence-band top, and at so high a charge, (+2/+1) may not lie in the gap at all, given the error of the correction for the cell's size.", "The levels on the other site are only for information, and are from r²SCAN+rVV10's energies, counted from HSE06's valence-band top. On As1 it costs 0.88 eV more in mid-gap, and has (+2/+1) at 0.25 eV; (+1/−1) unsettled at 1.77 eV, though that isn't settled. On As1 the levels aren't settled, since at a charge of 0 and −1 a run didn't finish or didn't settle, and at a charge of +3 the whole cell rearranged. Started from the same rearrangement, the perfect supercell gains nothing that matters in PBEsol, so the rearrangement is the defect's own, and reaches too far for this cell. So a lower state on another site may have been missed."]}, "run_times": {"this_property": ["Our DFT code, r²SCAN single point (20 atoms, 20 k-points): 11 s on 4 vCPUs (AMD EPYC).", "Our DFT code, r²SCAN single point (20 atoms, 84 k-points): 28 s on 16 vCPUs (Intel Xeon).", "Our DFT code, r²SCAN single point with band energies, 4 runs (20 atoms): from 7 s (48 k-points, bands at 4 k-points) to 19 s (20 k-points, bands at 61 k-points) on 16 vCPUs, summing to 57 s.", "Our DFT code, HSE06 single point with band energies (20 atoms, 24 k-points, bands at 6 k-points): 3.5 min on 32 vCPUs (AMD EPYC).", "Our DFT code, r²SCAN DFPT Γ-point phonons, permittivity and Born charges with their ground state (20 atoms, 45 k-points, 140-point k-mesh for the density and further k-points of its own for the field's response): 4.2 min on 16 vCPUs (AMD EPYC).", "pydefect, finite-size charge corrections, 35 runs: 1 to 4 s each on 4 vCPUs, summing to 87 s.", "Its runs, timed or not, include those on the perfect crystal, and any on an element, but not those behind its hull of competing phases."]}}